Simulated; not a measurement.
{"formula": "Sr2Ag12Ga5", "space_group": "R-3m", "property": "electric field gradients and quadrupole couplings", "method": {"name": "r²SCAN", "program": "dft", "known_error": "In our tests on 74 crystals, 83 quadrupole couplings of various elements lay typically 10% from the measured ones, and within 25% four times in five, though small ones can be far off."}, "notes": ["The gradients are for atoms at rest. Vzz is the tensor's principal value of largest size. A coupling is the size of eQVzz/h, for the isotope's tabulated quadrupole moment Q (Stone, IAEA, INDC(NDS)-0833, 2021). A site's number counts its element's sites in the structure's order."], "caution": "Some of these results are doubtful; see the notes after them.", "values": {"sites": {"Sr": {"Vzz_1e21_V_per_m2": 2.56, "asymmetry": 0.0, "isotope": "87Sr", "quadrupole_coupling_size_MHz": 18.9, "highest_NQR_line_MHz": 3.15}, "Ag1": {"Vzz_1e21_V_per_m2": -5.65, "asymmetry": 0.2}, "Ag2": {"Vzz_1e21_V_per_m2": -4.75, "asymmetry": 0.98}, "Ga1": {"Vzz_1e21_V_per_m2": -7.42, "asymmetry": 0.0, "Vzz_axis": "along c (towards a neighbouring Ga)", "isotope": "69Ga", "quadrupole_coupling_size_MHz": 30.7, "highest_NQR_line_MHz": 15.3}, "Ga2": {"Vzz_1e21_V_per_m2": 4.85, "asymmetry": 0.68, "Vzz_axis": "towards a neighbouring Ga", "isotope": "69Ga", "quadrupole_coupling_size_MHz": 20.1, "highest_NQR_line_MHz": 10.8}}}, "structure": {"cell": {"a": 9.582, "c": 13.886}, "sites": [["Sr", "6c", 0, 0, 0.3419], ["Ag", "18f", 0.2995, 0, 0], ["Ag", "18h", 0.1625, 0.8375, 0.1815], ["Ga", "6c", 0, 0, 0.0919], ["Ga", "9d", 0.5, 0, 0.5]], "relaxed_in": "r²SCAN", "starting_structure": "a calculated one from the Alexandria database"}, "ground_state": {"method": "r²SCAN", "program": "dft", "energy_above_hull_meV_per_atom": 52, "magnetic_order": "none"}, "notes_on_the_results": {"notes": ["By Löwdin's projections, Ga1's p orbital along the axis of Vzz holds 0.84 electrons, and the two across it 0.75 each on average; Ga2's p orbital along the axis of Vzz holds 0.75 electrons, and the two across it 0.98 each on average. These counts move charge from anions to cations, so they compare only between sites with like neighbours, and to about 0.03 electron. In our tests such counts followed large changes of a gradient, but not always those of about 10%.", "At Sr, Ag1 and Ag2, a coarser mesh of k-points may change the gradient by up to a quarter, or by 0.04 × 10²¹ V/m² where it is small.", "Where the asymmetry is near 1, Vzz's sign and axis say little."]}, "run_times": {"this_property": ["r²SCAN single point with electric field gradients, 2 runs (19 atoms): 24 s (7×7×7 k-mesh) and 55 s (9×9×9 k-mesh) on 16 vCPUs (Intel Xeon).", "r²SCAN single point (19 atoms, 256 k-points): 32 s on 16 vCPUs (Intel Xeon).", "Together these used 30 vCPU-minutes."]}}